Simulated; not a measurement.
{"formula": "Li3YSc2Te6", "space_group": "C2/m", "property": "orbital make-up of the electronic states", "method": {"name": "r²SCAN+rVV10, with Löwdin's projections of the states", "program": "our DFT code", "known_error": "In our tests on 61 crystals, our DFT code and VASP agreed within 0.05 eV on a centre and 1 point on a share nine times in ten, but another choice of orbitals often changes a share by 10 to 60% of itself, and typically moves a centre by 0.1 eV, or by 0.3 for an early metal's d and 0.7 for a metal's p."}, "notes": ["Our DFT code projects the states on free atoms' orbitals, made orthogonal by Löwdin's method, and our own script averages over energy, so counts and shares are approximate.", "A shell's centre is the mean energy of the middle 80% of its filled states, over all its element's atoms, and its marks are the means around their 10% and 90% points. Its count includes its share of the bonds, so a formally empty shell has one too.", "Energies are from the valence-band top, and states are counted down to −17 eV. A shell may have gaps between its marks, so its centre is a mean and needn't be a level. Weight in a distant band can pull a mark far out, and the centre too.", "The shares of the highest filled and the lowest empty state are means over any states that are degenerate with them. Those within 0.3 eV can differ, since a flatter band nearby can outweigh that state.", "The rest of the states lies in shells that aren't named, such as most elements' outer s, or in no orbital, as between the atoms. Most metals' empty p shells aren't projected on, so their neighbours' counts and shares take in part of that weight.", "The d shells of Y and Sc are wide enough to take in part of the neighbours' states, so their weight in the filled states can be too high.", "These states are calculated without spin–orbit coupling, which would split Te 5p.", "The remaining notes are on the crystal's structure and ground state.", "Without spin–orbit coupling, a narrow gap in r²SCAN+rVV10 of a compound of Sb, Te, Hg or Tl can be too wide as well as too narrow.", "With spin–orbit coupling a gap in r²SCAN+rVV10 is usually too narrow, so it needn't be nearer the real one than the gap without."], "structure": {"cell": {"a": 7.286, "b": 12.622, "c": 7.369, "beta": 109.28}, "sites": [["Li", "2a", 0, 0, 0], ["Li", "4g", 0, 0.3362, 0], ["Y", "2d", 0, 0.5, 0.5], ["Sc", "4h", 0, 0.1671, 0.5], ["Te", "4i", 0.2375, 0, 0.7479], ["Te", "8j", 0.2448, 0.1726, 0.2528]], "relaxed_in": "r²SCAN+rVV10", "starting_structure": "a calculated one from the Alexandria database"}, "values": {"filled_shells": {"Y 4d": {"electrons_per_atom": 1.9, "centre_eV": null, "lower_mark_eV": null, "upper_mark_eV": -1.3}, "Sc 3d": {"electrons_per_atom": 1.6, "centre_eV": -2.25, "lower_mark_eV": null, "upper_mark_eV": -1.2}, "Te 5s": {"electrons_per_atom": 1.8, "centre_eV": -10.67, "lower_mark_eV": -11.2, "upper_mark_eV": -9.6}, "Te 5p": {"electrons_per_atom": 4.8, "centre_eV": -2.26, "lower_mark_eV": -3.7, "upper_mark_eV": -1.0}}, "shares_within_0.3_eV_of_the_valence_band_top_percent": {"Te 5p": 94, "Sc 3d": 3, "Y 4d": 1, "the rest": 2}, "shares_within_0.3_eV_of_the_conduction_band_bottom_percent": {"Sc 3d": 64, "Y 4d": 20, "Te 5p": 7, "the rest": 8}, "shares_of_the_highest_filled_state_percent": {"Te 5p": 98, "the rest": 2}, "shares_of_the_lowest_empty_state_percent": {"Sc 3d": 63, "Y 4d": 23, "Te 5p": 5, "the rest": 9}}, "ground_state": {"method": "r²SCAN+rVV10", "program": "our DFT code", "energy_above_hull_meV_per_atom": 15, "magnetic_order": "none"}, "notes_on_the_results": {"notes": ["Part of Y 4d lies far down, among the s bands, which pull its lower mark down to −9.4 eV, and can pull its centre too, which comes out at −2.96 eV, so neither is given as a value.", "Part of Sc 3d lies far down, among the s bands, which pull its lower mark down to −6.7 eV, so that isn't given as a value."]}, "run_times": {"this_property": ["Our DFT code, r²SCAN+rVV10 single point with density of states (12 atoms, 4×4×4 k-mesh, 648-point k-mesh for the density of states): 69 s on 16 vCPUs (Intel Xeon)."]}}